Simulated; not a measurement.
{"series": "The electrons' wind on dissolved Pd in conductors for wiring", "what_changes": "the conductor, and the jump where it has several", "about": "These values are gathered from the members' own records, and the series may have further members that aren't given here. A pair of members is compared in the methods that have both. The methods disagree on it if two put it in opposite orders, each by more than any stated margin, and it's otherwise too close to tell if one is within that margin. Signs are counted likewise. A percentage is null where the mean size is within the margin. Agreement between methods doesn't show that they're right.", "quantities": [{"quantity": "the wind's coefficient K, in µΩ·cm, for a current along the jump", "methods_and_checks": ["By our own script, with one relaxation time, on Hamiltonians from plane-wave PAW DFT, for a named jump into a vacancy in the bulk. K is the current's work over the whole jump, divided by the jump's length, the charge e and the current density. It's negative where the atom is pushed along the electrons' flow, towards the anode, and K over the metal's resistivity is the wind's part of this jump's effective charge Z*. The field's direct force isn't in it. An element's measured Z* combines all the jumps that carry it through the crystal, and a solute's also has the flow of vacancies around it. This method missed its lab check. Against 14 firmly measured effective charges times resistivities, nearly all in noble or simple metals, the main method had the wrong sign in 1 (sodium, whose cold cell distorted), and erred by a factor of 1.7 on average, with a wrong sign counted as tenfold. Against 14 less certain ones it had the wrong sign in 4, and the factor was 3.3. In transition metals its sign was wrong in 3 of 4. Most measurements include the direct force, and laboratories differ severalfold. We found none for Ru, Mo, Rh, Ir, W or a compound."], "members": [{"member": "Pd's jump of 2.53 Å along [0 0.5 0.5] in Cu", "r²SCAN": -120.0, "PBEsol": -126.0, "RPBE": -119.0, "LAK": -108.0}, {"member": "Pd's jump of 2.64 Å along [0.33 0.67 0.5] in Ru", "note": "With its copies this jump leads through the whole crystal. For a current along c, r²SCAN gives 4. For a current across c, r²SCAN gives 17. K's real sign may be the opposite, since this method often had the wrong sign against the few, uncertain measurements in transition metals.", "r²SCAN": 9.0, "PBEsol": 9.0, "RPBE": 11.0, "LAK": 11.0}, {"member": "Pd's jump of 2.69 Å along [0 0.5 0.5] in Rh", "note": "K's real sign may be the opposite, since this method often had the wrong sign against the few, uncertain measurements in transition metals.", "r²SCAN": -17.0, "PBEsol": -17.0, "RPBE": -17.0, "LAK": -17.0}, {"member": "Pd's jump of 2.70 Å along [1 1 0] in Ru", "note": "With its copies this jump leads only within layers. K's real sign may be the opposite, since this method often had the wrong sign against the few, uncertain measurements in transition metals.", "r²SCAN": -35.0, "PBEsol": -34.0, "RPBE": -32.0, "LAK": -35.0}, {"member": "Pd's jump of 2.72 Å along [0 0.5 0.5] in Ir", "note": "K's real sign may be the opposite, since this method often had the wrong sign against the few, uncertain measurements in transition metals.", "r²SCAN": -8.0, "PBEsol": -8.0, "RPBE": -8.0, "LAK": -7.0}, {"member": "Pd's jump of 2.73 Å along [0.5 0.5 0.5] in Mo", "note": "K's real sign may be the opposite, since this method often had the wrong sign against the few, uncertain measurements in transition metals.", "r²SCAN": -145.0, "PBEsol": -132.0, "RPBE": -138.0, "LAK": -164.0}, {"member": "Pd's jump of 2.86 Å along [0.5 0.5 0.5] in Ta", "note": "K's real sign may be the opposite, since this method often had the wrong sign against the few, uncertain measurements in transition metals.", "r²SCAN": 41.0, "PBEsol": 42.0, "RPBE": 40.0, "LAK": 21.0}, {"member": "Pd's jump of 2.74 Å along [0.5 0.5 0.5] in W", "note": "K's real sign may be the opposite, since this method often had the wrong sign against the few, uncertain measurements in transition metals.", "r²SCAN": -258.0, "PBEsol": -201.0, "RPBE": -232.0, "LAK": -349.0}, {"member": "Pd's jump of 2.83 Å along [0 0.5 0.5] in Al", "r²SCAN": -236.0, "PBEsol": -245.0, "RPBE": -235.0, "LAK": -230.0}, {"member": "Pd's jump of 2.86 Å along [0.5 0.5 0.5] in Nb", "note": "K's real sign may be the opposite, since this method often had the wrong sign against the few, uncertain measurements in transition metals.", "r²SCAN": 47.0, "PBEsol": 39.0, "RPBE": 44.0, "LAK": 56.0}, {"member": "Pd's jump of 2.58 Å along [0.5 0.5 0.5] in V"}, {"member": "Pd's jump of 2.79 Å along [0 0.5 0.5] in Pt"}, {"member": "Pd's jump of 2.90 Å along [0 0.5 0.5] in Ag", "r²SCAN": -100.0, "PBEsol": -109.0, "RPBE": -106.0, "LAK": -83.0}, {"member": "Pd's jump of 2.92 Å along [0 0.5 0.5] in Au", "r²SCAN": -62.0, "PBEsol": -69.0, "RPBE": -68.0, "LAK": -55.0}]}]}